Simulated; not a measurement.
{"formula": "Y6NiRh5", "space_group": "Cmmm", "property": "Bader charges", "method": {"name": "r²SCAN, with Bader's analysis of the density", "program": "our DFT code", "known_error": "In our tests on over 100 crystals, our DFT code's and VASP's mean charges of an element differed by 0.01 e in the median, and by about 0.3 e at most, in perchlorates, where our DFT code's match a calculation with all the electrons."}, "notes": ["Sites are numbered by element in the order of the structure's list, and are given only where an element's atoms differ by 0.05 e or more.", "A Bader charge is not an oxidation state: in a salt it's usually smaller, and in an alloy it also counts how the atoms share the space.", "Our own script averages the atoms' charges, and gives any maximum of the density on a bond between two like atoms of a non-metal or metalloid to those atoms.", "Electrons between the atoms, as in an electride, count as an atom's unless the density has a maximum there."], "structure": {"cell": {"a": 4.823, "b": 14.481, "c": 6.811}, "sites": [["Y", "4k", 0, 0, 0.2487], ["Y", "8n", 0, 0.3339, 0.2491], ["Ni", "2b", 0.5, 0, 0], ["Rh", "2c", 0.5, 0, 0.5], ["Rh", "4i", 0, 0.1665, 0], ["Rh", "4j", 0, 0.1671, 0.5]], "relaxed_in": "r²SCAN", "starting_structure": "a calculated one from the Alexandria database"}, "values": {"mean_charges_e": {"Y": 1.59, "Ni": -1.25, "Rh": -1.66}, "charges_of_unlike_sites_e": {"Rh1": -1.7, "Rh2": -1.71, "Rh3": -1.59}, "mean_basin_volumes_Å3": {"Y": 14.7, "Ni": 21.5, "Rh": 25.6}}, "ground_state": {"method": "r²SCAN", "program": "our DFT code", "energy_above_hull_meV_per_atom": 13, "magnetic_order": "none"}, "run_times": {"this_property": ["Our DFT code, r²SCAN single point with Bader charges (12 atoms, 420 k-points): 17 s on 16 vCPUs (AMD EPYC)."]}}